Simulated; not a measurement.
{"formula": "LaGaO3", "space_group": "Imma", "property": "elastic stiffness", "method": {"name": "r²SCAN, from the stresses under small strains with the atoms relaxed, at 0 K", "program": "dft", "known_error": "In our tests of r²SCAN on semiconductors and insulators without moments, the bulk modulus was typically 6% from the measured one (167 crystals), and the shear modulus 4%, mostly too high (57)."}, "notes": ["The remaining notes are on the crystal's structure and ground state.", "A measured crystal that otherwise matches it is reported with a distortion to a lower symmetry, which the calculated one lacks.", "The gap in r²SCAN is typically 20 to 30% too narrow, by our tests."], "caution": "Some of these results are doubtful; see the notes after them.", "values": {"bulk_modulus_GPa": null, "shear_modulus_GPa": null, "young_modulus_GPa": null, "poisson_ratio": null, "elastically_stable": null, "elastic_constants_GPa": null, "density_g_per_cm3": 7.23}, "measured": ["The measured bulk modulus is 172 GPa, from the unit cell's compression, for the crystal whose published structure has space group Pnma (quoted by Ardit, Journal of Physics and Chemistry of Solids, 2015).", "The measured hardness is about 8 GPa, a Vickers hardness, by indentation, on single crystals, for the crystal whose published structure has space group Pnma (Pathak et al., Journal of the European Ceramic Society, 2008).", "A bulk modulus that is fitted to volumes under pressure depends on how fast the fit lets it rise with pressure, and can be off by several per cent. At room temperature it also tends to lie below its value at 0 K.", "A hardness depends on the load, and on the sample's defects and grain size.", "Measured on LaGaO3 (perovskite, Pnma): density 7.208 g/cm³ (from unit-cell volume)."], "structure": {"cell": {"a": 5.487, "b": 7.759, "c": 5.539}, "sites": [["La", "4e", 0, 0.25, 0.4943], ["Ga", "4a", 0, 0, 0], ["O", "4e", 0, 0.25, 0.9273], ["O", "8g", 0.25, 0.0394, 0.25]], "relaxed_in": "r²SCAN", "starting_structure": "a calculated one from the Materials Project"}, "ground_state": {"method": "r²SCAN", "program": "dft", "energy_above_hull_meV_per_atom": 0, "magnetic_order": "none"}, "notes_on_the_results": {"notes": ["A strain of about 1% moves atoms by up to 0.26 Å, too far for the stresses to be taken as linear in it, so there are no reliable elastic constants. The crystal is very soft along that motion, or unstable. Atoms of the site O2, counting that element's sites in the structure's order, move furthest, one of them roughly along [10−1], under the strain ε₃ = −1%, ε₆ = +1.5% (x along a and y in the plane of a and b).", "A linear fit to the stresses all the same gives, in GPa, C₁₁ = 333, C₁₂ = 118, C₁₃ = 100, C₂₂ = 277, C₂₃ = 147, C₃₃ = 323, C₄₄ = 101, C₅₅ = 72.4, C₆₆ = 12.8 (atoms relaxed under strains of about 1%, x along a and y in the plane of a and b). Hill's mean of those gives a bulk modulus of 185 GPa and a shear modulus of 57.7 GPa. These numbers may be far off, and don't count as results."]}, "run_times": {"this_property": ["r²SCAN relaxation in a fixed cell for the elastic constants, 6 runs (10 atoms, 144 k-points): from 9 s (4 steps) to 16 s (8 steps) on 16 vCPUs (AMD EPYC), summing to 73 s."]}}